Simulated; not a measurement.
{"step": "Ru(C6H6)(chd)* + O* → Ru(C6H6)* + cyclo[CH(O)CH2CH2CHCHCH]*", "covered_by": "O*, 8 in the cell, or 5.0 a nm²", "abbreviations": {"chd": "1,3-cyclohexadiene, C6H8", "C6H6": "benzene, C6H6"}, "face": "Ru(0001)", "about": "Part of a network of reactions for the thermal atomic layer deposition of Ru on itself. The slab was cut from the crystal at rev-vdW-DF2's lattice (a = 2.711, c = 4.276 Å), and is 6.4 Å thick, with its lowest 50% of atoms held. In rev-vdW-DF2's tests of this slab with Cl, CO and an adatom, a finer k-mesh than the energies' moved an energy of adsorption by up to 0.01 eV (0.5%), a wider cell (where the site was the same) by 0.01 eV (0.6%), and more held layers by 0.07 eV (3.3%), where the percentages are of those energies' mean size.", "method": "Plane-wave PAW DFT in our DFT code. rev-vdW-DF2 made the structures and vibrations, from starts that learned potentials proposed, and r²SCAN+rVV10, optB88-vdW and RPBE are single points on those structures. optB88-vdW is close kin to rev-vdW-DF2, so their agreement shows little. RPBE has no dispersion, so it binds large fragments too weakly, to the slab and to each other. A star marks what is adsorbed. Energies are electronic, with no zero-point energy unless they say so. PET-MAD ran with D3 dispersion. The slab is Ru100, with its lowest 50 atoms held, in a cell of 1.59 nm² by 27.5 Å, with a dipole correction. Its k-mesh is 2×2 shifted for structures and 3×3 shifted for energies, which are extrapolated from a Gaussian smearing of 0.2 eV. Each energy had a search for lower electronic states. rev-vdW-DF2's also tested for a magnet, and the other methods have spin only where it found one. In a bond or a structure the slab's atoms are marked (s) and the layer's (l), and z is from the slab's highest atom under the layer alone. Atoms count as bonded within 1.22 times the sum of their covalent radii plus 0.1 Å, and hollows of different stacking aren't told apart. Wavenumbers are with the slab held still, so by the reduced mass the stretch of a bond to one of its atoms is too low, by up to about half where that atom is much the lighter. The layer is held still too, so the stretch of a heavy atom's bond to one of its light atoms can be several times too low. The layer's copies are spectators, and whatever the equation names is added to them. Every structure has that same count, which stay whole on the slab but are arranged anew, and its energy is taken against the layer alone, as its own search arranged it, which needn't be the lowest way. What is added can squeeze the spectators into the rest of a small cell, which can cost more than on a wide face at this coverage. Only a metal atom that is added, bare or in a complex, may bond to spectators, and not if one of its ligands is their like. Any other bond to one counts as another species, and so as another step. Whether such a layer would form, or last at a process's temperature, isn't tested here. Each reactant and product is at its lowest found, in a cell of its own with the whole layer. But Ru(C6H6)(chd)* was sought by landing the free molecule, so a lower form may lie behind a barrier. A path may pass through such a form, and the values still count from the given one.", "the_layer_alone_in_rev-vdW-DF2": {"copies_by_their_bonds": {"O to 3 Ru": 8}}, "search": "The learned potential PET-MAD began 64 scans, and refined the lowest. DFT tried 2 of its lowest paths, and a lower one may exist. Moves between sites, of the spectators too, are taken to be faster than the step.", "known_errors": ["Against 15 barriers of small molecules on Ru, Rh, Ir and NiAl, derived from measurements (three are those of functionals that match molecular beams, one of them RPBE), the mean absolute error was 0.41 eV (46% of the mean size) in rev-vdW-DF2, 0.50 (55%) in r²SCAN+rVV10, 0.35 (39%) in optB88-vdW and 0.16 (18%) in RPBE. On average rev-vdW-DF2 put the 7 from the gas 0.56 eV (77%) too low, the 5 splittings on the surface 0.29 eV (31%) too low and the 3 recombinations 0.28 eV (22%) too high. In rev-vdW-DF2, 29 differences between them of over 0.2 eV (0.87 on average) were 58% off, and 86% had the right sign. So rev-vdW-DF2 missed our pass mark (0.2 eV and 25%, with differences under 50% off and 85% right in sign). RPBE met it. Trends between faces are barely tested. No measured case had a halogen, a precursor or a large ligand, or was on Mo or a silicide.", "In all 26 whole reactions that were checked against tabulated enthalpies (of metal halides, carbonyls and RuO₄), all four methods put the way from the gaseous precursor to the film too far uphill, by a mean 1.6 to 1.9 eV a molecule (47% to 57% of the mean size). Their spread doesn't show this error, and how it's shared among the steps is unknown.", "That check is of clean faces. Among spectators only two values were checked, water's binding among O on Ru and CO's barrier to burning among O on Rh (with 0.44 of a layer, against the measured 0.5), and the mean absolute error was 0.18 eV (20% of the mean size) in rev-vdW-DF2, 0.33 (37%) in r²SCAN+rVV10, 0.18 (21%) in optB88-vdW and 0.27 (30%) in RPBE. These are too few for a pass.", "A lower arrangement may exist. A fragment that is no step's reactant has seldom had such a start.", "Of 161 random states and tops on covered faces, a search twice as long from another seed found one lower by over 0.1 eV for 29 (18%), by 1.12 eV at most, and only a higher one for 25. It found one for 1 of the 2 that had none.", "In 14 random cases with no spin in the narrower cells, VASP's r²SCAN+rVV10 gave the saddles' heights over their two ends within 0.008 eV of this program's on average (1.0% of their mean size), and 0.04 eV at worst."], "outcome": "On the lowest proposed path DFT couldn't converge this step's saddle, so the barrier is only an estimate, which may be too high or too low. The top is no stationary point: DFT relaxed it with its reacting coordinates held where PET-MAD's path was highest, and with springs on any other bond within the adsorbate that was about to part. Its distances from the slab were held too, as a first relaxation slid away from that point or was otherwise unsound. ", "in_rev-vdW-DF2": {"apart": {"Ru(C6H6)(chd)*": "C to 1 Ru (×4)", "O*": "O to 3 Ru"}, "at_the_top": {"bonds_to_the_slab_Å": {"C20–Ru(s)": [2.19], "O28–Ru(s)": [2.14, 2.19]}, "own_bonds_Å": {"C2–C4": 1.39, "C4–C6": 1.5, "C6–C8": 1.53, "C8–C11": 1.53, "C2–C14": 1.39, "C11–C14": 1.49, "Ru1–C16": 2.15, "Ru1–C18": 2.12, "C16–C18": 1.45, "C18–C20": 1.47, "Ru1–C22": 2.16, "C20–C22": 1.48, "Ru1–C24": 2.11, "C22–C24": 1.43, "Ru1–C26": 2.11, "C16–C26": 1.44, "C24–C26": 1.43, "C6–O28": 1.4}, "bader_charge_e": -0.16, "bader_charges_e": {"Ru1": 0.44, "C2": -0.03, "C4": -0.05, "C6": 0.52, "C8": 0.04, "C11": 0.04, "C14": -0.06, "C16": -0.13, "C18": -0.11, "C20": -0.1, "C22": -0.09, "C24": -0.07, "C26": -0.06, "O28": -1.04}, "work_function_eV": {"the_layer_alone": 5.69, "with_it": 4.12}, "moment_of_the_cell_μB": 0.81, "wavenumbers_cm-1": "30i 42 43 51 60 74 87 104 116 135 141 157 235 254 322 346 370 379 399 419 422 479 488 508 557 562 592 640 705 764 805 819 834 852 881 888 896 906 929 934 935 942 953 970 975 1006 1043 1058 1078 1096 1106 1113 1124 1147 1194 1272 1275 1287 1301 1312 1320 1356 1361 1374 1397 1409 1415 1428 1434 1458 2845 2858 2919 2960 2965 2975 2991 3028 3041 3063 3068 3073 3080 3092", "to_the_nearest_spectators_Å": ["H7–O(l) 2.29", "H21–O(l) 2.33", "H7–O(l) 2.62"], "structure_Å": "Ru1 0.00 0.00 4.36; C2 -2.16 -3.02 4.88; H3 -2.54 -2.30 5.62; C4 -2.90 -3.24 3.72; H5 -3.80 -2.66 3.51; C6 -2.46 -4.25 2.71; H7 -3.38 -4.78 2.36; C8 -1.54 -5.30 3.34; H9 -1.13 -5.95 2.55; H10 -2.16 -5.93 4.00; C11 -0.41 -4.67 4.16; H12 0.31 -4.17 3.47; H13 0.18 -5.44 4.67; C14 -0.96 -3.68 5.13; H15 -0.42 -3.48 6.06; C16 -1.22 -0.44 2.65; H17 -2.12 -1.06 2.75; C18 0.08 -1.06 2.53; H19 0.11 -2.16 2.48; C20 1.27 -0.28 2.13; H21 2.21 -0.81 2.33; C22 1.19 1.00 2.86; H23 2.12 1.55 3.06; C24 -0.05 1.68 3.09; H25 -0.06 2.72 3.43; C26 -1.28 0.96 2.98; H27 -2.24 1.44 3.18; O28 -1.85 -3.64 1.62; Ru(s) 1.24 -0.17 -0.06; Ru(s) -1.42 -4.86 -0.09; Ru(s) -2.74 -2.61 -0.10; O(l) -4.18 -6.56 1.17; O(l) 4.03 -1.70 1.17; O(l) -5.61 -4.10 1.17"}}, "notes": ["Some of the clean face's values are from a cell of another width."], "run_times": ["a search for a fragment's layers with the learned potential PET-MAD (137 atoms): 3,325 s on 16 vCPUs (AMD EPYC).", "anneals by molecular dynamics, and relaxations with a learned potential, and not DFT (108 atoms): 91 s on one shared H100.", "relaxations with a learned potential, and not DFT (108 atoms): 1 s on one shared H100.", "rev-vdW-DF2 relaxation of a slab in our DFT code, 4 runs (108 atoms): 76 to 169 s each on 16 vCPUs (AMD EPYC).", "rev-vdW-DF2 single point on a slab in our DFT code, with a search for lower electronic states, 3 runs (108 atoms): 48 to 780 s each on 16 vCPUs (AMD EPYC).", "a search for a fragment's poses with the learned potential PET-MAD (127 atoms): 364 s on 16 vCPUs (AMD EPYC).", "a search for a step's saddles with the learned potential PET-MAD, 2 runs (128 to 136 atoms): 5,879 to 8,329 s each on 16 vCPUs (AMD EPYC, Intel Xeon).", "a search for a fragment's poses among spectators with the learned potential PET-MAD (135 atoms): 300 s on 16 vCPUs (AMD EPYC).", "rev-vdW-DF2 search for a saddle and its ends in our DFT code, with the learned potential PET-MAD choosing the steps (136 atoms): 5,608 s on 16 vCPUs (Intel Xeon).", "r²SCAN+rVV10 single point on a slab in our DFT code, with a search for lower electronic states (108 atoms): 284 s on 16 vCPUs (AMD EPYC).", "optB88-vdW single point on a slab in our DFT code, with a search for lower electronic states (108 atoms): 93 s on 16 vCPUs (AMD EPYC).", "RPBE single point on a slab in our DFT code, with a search for lower electronic states (108 atoms): 75 s on 16 vCPUs (AMD EPYC).", "rev-vdW-DF2 relaxation of a held top in our DFT code, with the learned potential PET-MAD choosing the steps (136 atoms): 1,275 s on 16 vCPUs (Intel Xeon).", "rev-vdW-DF2 single point on a slab in our DFT code, with a search for lower electronic states (136 atoms): 521 s on 32 vCPUs (AMD EPYC).", "r²SCAN+rVV10 single point on a slab in our DFT code, with a search for lower electronic states (136 atoms): 1,908 s on 32 vCPUs (AMD EPYC).", "optB88-vdW single point on a slab in our DFT code, with a search for lower electronic states (136 atoms): 728 s on 32 vCPUs (Intel Xeon).", "RPBE single point on a slab in our DFT code, with a search for lower electronic states (136 atoms): 902 s on 32 vCPUs (Intel Xeon).", "rev-vdW-DF2 force constants of an adsorbate by finite differences in our DFT code, 5 runs (136 atoms): 3,272 to 6,130 s each on 16 vCPUs (AMD EPYC, Intel Xeon)."]}